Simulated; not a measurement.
{"formula": "GaAlAs2", "space_group": "P-4m2", "property": "a dopant's or impurity's charge states, levels and formation energy", "of": {"defect": "Ge on As's site"}, "series": ["Guests on As's site in GaAlAs2 (P-4m2)", "Ge on As's site in different crystals"], "results": {"r²SCAN": {"method": {"name": "r²SCAN supercell at one k-point, searched from several starting structures in PBEsol, corrected for its size, and set against HSE06's band edges, with the energies of the states that are stable or nearly so from a larger supercell of 96 atoms at four k-points", "program": "VASP 6.6.1 for the supercells and the alignment of the band edges, and our DFT code for the host's permittivities, gap in HSE06 and competing phases, with our own scripts for the search, the relaxations and the size correction", "known_error": "As it's run here, 23 levels of single acceptors were 0.20 eV from measured ones on average, or 48% of their mean depth, and mostly too deep. It gave no value for 1 more, which may be the harder ones. The tests of the method as it's run here weren't blind: the calculation, and our rules for which values count, were refined after results on those cases had been seen, though nothing was fitted to them. With earlier builds and no larger supercell, a blind test missed our pass mark on 15 acceptors, whose depths were 0.20 eV from measured ones on average (75% of the mean depth), and mostly too large. Formation energies were checked only for 8 interstitial 3d metals in Si, and were 0.43 eV (16%) from measured ones on average, and mostly too low.", "formation_energies": "They are VASP's, all lowered by 0.01 eV, which is our DFT code's difference from it on single points at a charge of −1, each with its own elements. That is because VASP's PAW files here are lighter."}, "values": {"host_band_gap_in_HSE06_eV": 1.85, "stable_charges": [0, -1], "transition_levels": [{"charges": "0/-1", "above_valence_band_eV": 0.15, "below_conduction_band_eV": 1.69, "kind": "probably a shallow acceptor"}], "formation_energy_with_fermi_level_at_valence_band_top_eV": {"0": 1.23, "-1": 1.38}, "formation_energy_with_fermi_level_in_mid_gap_eV": 0.46, "growth_for_these_energies": {"favours_the_defect": "most", "chemical_potentials_from_elements_at_0_K_eV": {"Ge": 0.0, "As": -0.9}, "in_equilibrium_with": ["elemental Ga", "elemental Ge", "solid GaAs from the Materials Project"]}, "unpaired_electrons": {"0": 1, "-1": 0}}, "bader_charges": {"method": "Bader's partition of r²SCAN's density in our DFT code, on VASP's structures and spins, in units of e. They are usually much smaller than formal charges.", "by_the_cell's_charge": {"0": {"guest": -1.31, "atom_that_it_replaces": -1.45, "nearest_neighbours": [{"element": "Ga", "count": 2, "mean_charge": 0.65, "in_the_perfect_crystal": 0.79}, {"element": "Al", "count": 2, "mean_charge": 2.05, "in_the_perfect_crystal": 2.11}]}, "−1": {"guest": -1.38, "atom_that_it_replaces": -1.45, "nearest_neighbours": [{"element": "Ga", "count": 2, "mean_charge": 0.64, "in_the_perfect_crystal": 0.79}, {"element": "Al", "count": 2, "mean_charge": 2.05, "in_the_perfect_crystal": 2.11}]}}}, "second_code": {"method": "Our DFT code repeated the stable states in r²SCAN as single points on VASP's structures and spins, with its own PAW files and its own energies of the elements. It then searched each for a lower electronic state, with the spin free and the atoms held. The structures, the band edges, any change in a larger supercell and any hydrogen-like estimate are taken from the first calculation, so those aren't checked.", "levels_above_valence_band": {"(0/−1)": {"VASP_eV": 0.15, "dft_eV": 0.15, "difference_as_percent_of_the_gap": -0.2}}, "formation_energy_from_the_elements_in_mid_gap": {"VASP_eV": 1.37, "dft_eV": 1.36, "difference_as_percent": -0.7}, "search_by_charge": {"0": "It found no state more than 0.05 eV lower.", "−1": "It found no state more than 0.05 eV lower."}}}, "HSE06": {"method": {"name": "HSE06 supercell at one k-point, with the atoms relaxed from where r²SCAN left them after a search in PBEsol, and corrected for its size, with r²SCAN's changes of energy in a larger supercell of 96 atoms at four k-points", "program": "Our DFT code, after the semilocal runs in VASP 6.6.1, with our own scripts for the search, the relaxations and the size correction", "known_error": "As it's run here, 22 levels of single acceptors were 0.12 eV from measured ones on average, or 29% of their mean depth. It gave no value for 2 more, which may be the harder ones. The tests of the method as it's run here weren't blind: the calculation, and our rules for which values count, were refined after results on those cases had been seen, though nothing was fitted to them."}, "values": {"host_band_gap_eV": 1.85, "stable_charges": [0, -1], "transition_levels": [{"charges": "0/-1", "above_valence_band_eV": 0.26, "below_conduction_band_eV": 1.58, "doubt": "Its hole may be widely spread, which in so small a cell makes it too deep"}]}}, "DD-RSH-CAM": {"method": {"name": "DD-RSH-CAM supercell at one k-point, with the atoms relaxed from where r²SCAN left them after a search in PBEsol, and corrected for its size, with r²SCAN's changes of energy in a larger supercell of 96 atoms at four k-points", "program": "Our DFT code, after the semilocal runs in VASP 6.6.1, with our own scripts for the search, the relaxations and the size correction", "known_error": "As it's run here, 20 levels of single acceptors were 0.53 eV from measured ones on average, or 122% of their mean depth, and mostly too deep. We count that as a miss. It gave no value for 4 more, which may be the harder ones. The tests of the method as it's run here weren't blind: the calculation, and our rules for which values count, were refined after results on those cases had been seen, though nothing was fitted to them."}, "values": {"host_band_gap_eV": 2.01, "stable_charges": [0, -1], "further_charges_may_be_stable": true, "transition_levels": [{"charges": "0/-1", "above_valence_band_eV": 0.36, "below_conduction_band_eV": 1.66, "doubt": "Its hole may be widely spread, which in so small a cell makes it too deep"}]}}}, "agreement": "The functionals r²SCAN, HSE06 and DD-RSH-CAM agree that this defect can turn negative (an acceptor level), and that it is stable at a charge of 0 and −1. A level counts here however deep it is, and needn't dope the crystal. Further charges may be stable in DD-RSH-CAM. The one level that can be compared is (0/−1): r²SCAN, HSE06 and DD-RSH-CAM put it 8%, 14% and 18% of the way up their gaps, and differ by 10% of the gap. These results aren't independent: the hybrids start from r²SCAN's structures and spins, or from each other's, and try no other charge, and r²SCAN takes HSE06's band edges.", "formation_energy_from_the_elements_in_mid_gap": {"about": "The guest comes from its element at 0 K, and any atom that it replaces returns to its own, so no compound limits their chemical potentials. The Fermi level is in the middle of HSE06's gap, and each method has its own lowest charge there. The elements have r²SCAN's structures and magnetic orders in each method, but for weak moments and moves worth under 0.05 eV, and any change that r²SCAN found in a larger supercell is added in each. Unless it's noted otherwise, the r²SCAN and rev-vdW-DF2 values are VASP's, shifted by our DFT code's difference from it on single points in r²SCAN. The HSE06 value comes from the same code and supercells as its levels, with no dispersion forces. The rev-vdW-DF2 value comes from single points in VASP on r²SCAN's structures and spins, at each charge within 0.5 eV of the lowest in r²SCAN. HSE06's and rev-vdW-DF2's formation energies haven't been checked against measurements.", "r²SCAN": {"program": "VASP, shifted towards our DFT code", "charge": -1, "energy_eV": 1.36}, "HSE06": {"program": "our DFT code", "charge": -1, "energy_eV": 1.42, "by_charge_with_fermi_level_at_valence_band_top_eV": {"0": 2.08, "−1": 2.34}}, "rev-vdW-DF2": {"program": "VASP, shifted towards our DFT code", "charge": -1, "energy_eV": 1.19}, "agreement": {"on_the_sign": "they agree", "spread_eV": 0.23, "spread_as_percent_of_the_mean_size": 17}}, "explaining_quantities": {"about": "These are for the first supercell, and the charges that came out stable, except those whose energy is only an estimate. Each functional relaxes from the last one's structure, and stops once it's predicted to gain under 8 meV more (16 in r²SCAN, after its first step), so distances may be a few hundredths of an Å off its own minimum, or still the last one's. One k-point can split bonds that should be equal, by as much as 6% for a soft centre in a narrow gap, and so a splitting of that size doesn't show a real distortion. A guest's move off its site may be false too. Orbitals are Kohn–Sham ones at the supercell's one k-point, which misses the band edges, and count from that functional's own valence-band top with no correction for the cell's charge, so they aren't transition levels. The nearest atoms needn't all be bonded.", "host_band_edges_on_r²SCAN's_structure_with_the_mean_potentials_aligned": {"r²SCAN": {"valence_band_top_eV": 0.0, "conduction_band_bottom_eV": 1.45}, "HSE06": {"valence_band_top_eV": -0.2, "conduction_band_bottom_eV": 1.65}}, "host_static_permittivity_in_r²SCAN_principal_values": [11.8, 11.8, 11.8], "r²SCAN": {"moments_and_shares": "within VASP's atomic spheres", "nearest_atoms_of_the_replaced_atom_Å": {"Al": [2.46, 2.45], "Ga": [2.46, 2.46]}, "by_charge": {"0": {"no_atom_moved_in_this_functional": true, "nearest_atoms_Å": {"Al": [2.42, 2.43], "Ga": [2.44, 2.45]}, "guest_off_its_site_Å": 0.06, "largest_move_of_a_host_atom_Å": 0.07, "the_cell's_moment_μB": 1, "moment_on_the_guest_μB": 0.09, "highest_filled_orbital": {"eV": 0.01, "percent_on_the_guest": 9}, "lowest_empty_orbital": {"eV": 0.18, "percent_on_the_guest": 13}}, "-1": {"no_atom_moved_in_this_functional": true, "nearest_atoms_Å": {"Ga": [2.4, 2.4], "Al": [2.42, 2.43]}, "guest_off_its_site_Å": 0.02, "largest_move_of_a_host_atom_Å": 0.07, "the_cell's_moment_μB": 0, "highest_filled_orbital": {"eV": 0.08, "percent_on_the_guest": 11}, "lowest_empty_orbital": {"eV": 2.17, "percent_on_the_guest": 1}}}}, "HSE06": {"moments_and_shares": "Hirshfeld's and Voronoi's, in our DFT code", "nearest_atoms_of_the_replaced_atom_Å": {"Al": [2.46, 2.45], "Ga": [2.46, 2.46]}, "by_charge": {"0": {"nearest_atoms_Å": {"Al": [2.43, 2.43], "Ga": [2.46, 2.47]}, "guest_off_its_site_Å": 0.06, "largest_move_of_a_host_atom_Å": 0.07, "the_cell's_moment_μB": 1, "moment_on_the_guest_μB": 0.18, "highest_filled_orbital": {"eV": -0.03, "percent_on_the_guest": 9}, "lowest_empty_orbital": {"eV": 0.44, "percent_on_the_guest": 16}}, "-1": {"no_atom_moved_in_this_functional": true, "nearest_atoms_Å": {"Ga": [2.4, 2.4], "Al": [2.42, 2.43]}, "guest_off_its_site_Å": 0.02, "largest_move_of_a_host_atom_Å": 0.07, "the_cell's_moment_μB": 0, "highest_filled_orbital": {"eV": 0.05, "percent_on_the_guest": 10}, "lowest_empty_orbital": {"eV": 2.54, "percent_on_the_guest": 1}}}}, "DD-RSH-CAM": {"moments_and_shares": "Hirshfeld's and Voronoi's, in our DFT code", "nearest_atoms_of_the_replaced_atom_Å": {"Al": [2.45, 2.45], "Ga": [2.46, 2.46]}, "by_charge": {"+1": {"is_settled": false, "nearest_atoms_Å": {"Al": [2.43, 2.43], "Ga": [2.52, 2.53]}, "guest_off_its_site_Å": 0.1, "largest_move_of_a_host_atom_Å": 0.1, "the_cell's_moment_μB": 0, "highest_filled_orbital": {"eV": -0.27, "percent_on_the_guest": 14}, "lowest_empty_orbital": {"eV": 0.5, "percent_on_the_guest": 14}}, "0": {"nearest_atoms_Å": {"Al": [2.43, 2.43], "Ga": [2.47, 2.48]}, "guest_off_its_site_Å": 0.07, "largest_move_of_a_host_atom_Å": 0.07, "the_cell's_moment_μB": 1, "moment_on_the_guest_μB": 0.18, "highest_filled_orbital": {"eV": -0.01, "percent_on_the_guest": 9}, "lowest_empty_orbital": {"eV": 0.6, "percent_on_the_guest": 16}}, "-1": {"no_atom_moved_in_this_functional": true, "nearest_atoms_Å": {"Ga": [2.41, 2.41], "Al": [2.42, 2.42]}, "guest_off_its_site_Å": 0.02, "largest_move_of_a_host_atom_Å": 0.07, "the_cell's_moment_μB": 0, "highest_filled_orbital": {"eV": 0.06, "percent_on_the_guest": 11}, "lowest_empty_orbital": {"eV": 2.61, "percent_on_the_guest": 1}}}}}, "structure": {"host": {"relaxed_in": "r²SCAN", "relaxed_by": "our DFT code", "cell": {"a": 4.014, "c": 5.669}, "sites": [["Ga", "1a", 0, 0, 0], ["Al", "1c", 0.5, 0.5, 0.5], ["As", "2g", 0, 0.5, 0.2507]], "starting_structure": "an ordered model of a disordered alloy, made by putting other elements into a structure from the Materials Project or the Crystallography Open Database and relaxing it with the learned potential PET-OMat"}, "defect_in_r²SCAN": {"supercell_vectors_Å": [[-4.014, -8.028, -5.669], [4.014, -8.028, 5.669], [-8.028, 4.014, 5.669]], "the_16_nearest_atoms_from_the_guest_by_charge_Å": {"0": [["Al", -2.01, 0.0, 1.35], ["Al", 2.02, 0.01, 1.35], ["Ga", 0.0, 1.93, -1.48], ["Ga", 0.0, -1.95, -1.49], ["As", 2.02, -2.0, 2.78], ["As", 0.01, -3.98, -0.06], ["As", -2.03, 2.01, 2.78], ["As", -2.02, -2.01, 2.79], ["As", 0.0, 3.99, -0.07], ["As", 2.02, 2.01, 2.79], ["As", -4.04, 0.0, -0.05], ["As", 4.04, 0.02, -0.04], ["As", 2.01, -2.01, -2.9], ["As", -2.0, 2.01, -2.91], ["As", -2.01, -2.02, -2.91], ["As", 2.01, 2.02, -2.91]], "-1": [["Ga", 0.0, 1.95, -1.4], ["Ga", 0.0, -1.95, -1.41], ["Al", 1.99, 0.01, 1.38], ["Al", -2.0, 0.0, 1.37], ["As", 2.02, -2.0, 2.8], ["As", -2.02, -2.0, 2.81], ["As", -2.03, 2.01, 2.8], ["As", 2.03, 2.01, 2.8], ["As", 0.01, -4.01, -0.04], ["As", -0.01, 4.01, -0.04], ["As", 4.03, 0.01, -0.01], ["As", -4.03, 0.0, -0.02], ["As", -2.0, 2.02, -2.88], ["As", 2.0, -2.02, -2.88], ["As", 1.99, 2.02, -2.88], ["As", -2.0, -2.02, -2.88]]}}}, "notes": {"on all the methods": ["Charges from +1 to −1 were calculated, in a supercell of 48 atoms whose images lie 10.6 Å apart. There, at one mean-value k-point, away from Γ, VASP relaxed 25 defect structures with PBEsol, and then, with r²SCAN, the best at each charge that the defect held. A relaxation stops, often at its first step in the second functional, once it is predicted to gain under 4 meV more in the first or 8 meV in the second (16 after its first step), and that gain is counted. One that runs out of steps may have up to 50 meV left. The size correction (after Kumagai and Oba) uses a static permittivity of 11.8. Of the structures in PBEsol, 12 began from random distortions, at charges of +1, 0 and −1. Where PBEsol left other forms near the best there, the lowest few were relaxed in r²SCAN too. That stage found no clearly lower state that is counted.", "Only the nearest neighbours are listed, so longer bonds may be left out.", "Every value leaves out spin–orbit coupling, which in r²SCAN narrows the host's gap by 0.10 eV (7%).", "The host was relaxed with its symmetry kept. On a coarser k-mesh that both codes took, VASP's gap with the supercell's PAW files differs from our DFT code's in HSE06 by −0.003 eV (−0.2%), and in DD-RSH-CAM by −0.003 eV (−0.2%).", "DD-RSH-CAM's share of exact exchange comes from the electronic permittivity in r²SCAN, and wasn't made self-consistent. Fitted to the screening in the random-phase approximation on r²SCAN's bands, its inverse range is 1.20 Å⁻¹.", "The search can still miss a lower structure. In 91 settled defects of a random sample, twelve further random starting structures at each charge that they held lowered the least energy at some Fermi level by over 0.1 eV in 11, in r²SCAN's first supercell. The median of those falls was 0.4 eV (17% of the gap), and the largest 1.9 eV. Counting unstable charges too, 27 of 424 states fell by over 0.1 eV. This record's values include no such further random structures.", "To scale any error here, 0.1 eV is 5.4% of this crystal's gap in HSE06. The tests and other runs of ours that the methods' notes cite mostly used earlier builds of the programs."], "on r²SCAN": ["Aligned by the mean electrostatic potential, HSE06's valence-band top lies 0.20 eV below r²SCAN's, and its conduction-band bottom 0.19 eV above r²SCAN's, whose gap is 1.45 eV with the supercell's settings. Unless it is said below, a deep level stays put while those edges move, so its depth changes by that edge's shift.", "With r²SCAN, VASP also relaxed the states that are stable or nearly so in a larger supercell, of 96 atoms whose images lie 13.9 Å apart, and corrected them likewise. That changed their energies by +0.17 eV at +1, +0.07 eV at 0 and −0.02 eV at −1. In that cell they and the perfect crystal were last relaxed with four k-points in place of one, which by itself changed their energies by up to 0.01 eV, except that a state with a trapped or a widely spread carrier kept one, and takes that change from a state without it. The results include those changes, while the structures and the relaxation that follows a capture are the first cell's. Any other charge takes the change of the nearest one that was repeated. Counting from the valence-band top, the first cell alone gave (0/−1) at 0.23 eV.", "At a charge of 0 the hole has a wide orbital made of the band's own states, so that hole's energy is counted from the valence-band top, and moves with it from r²SCAN to HSE06.", "At a charge of −1, it has 2 Ga at 2.40 Å and 2 Al at 2.42 Å, where As had 2 Al at 2.45 Å and 2 Ga at 2.46 Å. At a charge of 0, with one unpaired electron and 31% of the atoms' spin on one Ge and two As, it has 2 Al at 2.43 Å and 2 Ga at 2.44 Å, where As had 2 Al at 2.45 Å and 2 Ga at 2.46 Å.", "These energies put the crystal 4 meV per atom above its competing phases of other formulas, which is within the functional's error, so it is taken as level with them, which narrows the chemical potentials' range or fixes them.", "The following capture's numbers are only for information, and aren't settled, since a carrier has a wide orbital, which so small a cell confines. At a charge of 0 the defect can capture an electron from the conduction-band bottom, which frees 1.69 eV. The atoms then move, by 0.9 amu^½ Å in mass-weighted distance, and give 0.09 eV to phonons, so the emission peaks at 1.61 eV. Of that relaxation, 0.03 eV is the correction for the cell's size, mostly for the ions' polarisation beyond it. The motion and its forces are only those within the cell. They relax too little within the cell for the phonons' energy to be told from noise, but by a classical estimate the band is 0.16 eV wide at half its height at 300 K. As it came, that energy is 32 meV, for a Huang–Rhys factor of 2.7, which is only for information. The two states' parabolas cross 7.5 eV up, which is the classical barrier to capture without light. Any error in HSE06's gap passes into these energies.", "With the Fermi level at the valence-band top, the formation energy is 1.37 eV at a charge of +1. By these runs that charge is never stable, and in a larger cell the defect may not keep it.", "With the Fermi level less than 0.46 eV below the conduction-band bottom its energy is below zero, so it would form until it had pushed the Fermi level back.", "The level (0/−1) is probably shallow, since nearly all of its depth is the correction for the cell's size.", "The chemical potentials rest on energies at 0 K in r²SCAN, by our DFT code, of the elements, the host and any competing phases, each relaxed within its symmetry and searched for lower magnetic states in small cells. Those phases were picked from lists of known and predicted crystals by earlier calculations and learned potentials' estimates, so one may have been missed. Unmeasured cells that seem to be only the host with a little of the guest weren't counted."], "on HSE06": ["Our DFT code then relaxed the perfect cell and four of the defect's structures in HSE06, on the same lattice. The perfect cell's atoms hardly moved. The valence-band top and the gap of 1.85 eV are HSE06's by our DFT code for the crystal's own cell, whose atoms were relaxed likewise, but on a k-mesh and with its symmetry kept. That hardly changed the gap.", "A carrier is widely spread in the hybrid. In so small a cell such a hole's exchange with itself and the size correction tend to make its level too deep, and it may really be shallow.", "At each structure's end our DFT code searched for a lower electronic state, with the net spin free. The atoms were held in that search, so it can miss a state that is lower only once they have moved. For the states that count it found none more than 0.03 eV lower.", "With r²SCAN, VASP also relaxed the states that are stable or nearly so in a larger supercell, of 96 atoms whose images lie 13.9 Å apart, and corrected them likewise. That changed their energies by +0.17 eV at +1, +0.07 eV at 0 and −0.02 eV at −1. In that cell they and the perfect crystal were last relaxed with four k-points in place of one, which by itself changed their energies by up to 0.01 eV, except that a state with a trapped or a widely spread carrier kept one, and takes that change from a state without it. HSE06 wasn't run in that cell, and its energies at those charges are given the same changes. Any other charge takes the change of the nearest one that was repeated.", "As the Fermi level rises through the gap, the defect's charge goes from 0 to −1. (0/−1) lies 0.26 eV above the valence-band top and 1.58 eV below the conduction-band bottom. No positive state was found to be stable in the gap (though the crossing (+1/0) lies only 0.05 eV inside the valence band).", "Counting from the valence-band top, the study from r²SCAN's energies, in the same gap, has (0/−1) at 0.15 eV.", "At a charge of −1, it has 2 Ga at 2.40 Å and 2 Al at 2.42 Å, where As had 2 Al at 2.45 Å and 2 Ga at 2.46 Å. At a charge of 0, with one unpaired electron and 43% of the atoms' spin on one Ge, two As and one Ga, it has 2 Al at 2.43 Å and 2 Ga at 2.47 Å, where As had 2 Al at 2.45 Å and 2 Ga at 2.46 Å.", "The defect's own relaxation in HSE06 gained 0.02 eV at +1, 0.01 eV at 0 and 0.00 eV at −1. At a charge of 0 a carrier has a wide orbital, which in so small a cell gains up to 0.12 eV too much by exchange with itself, so it may be bound that much less.", "The following capture's numbers are only for information, and aren't settled, since a carrier has a wide orbital, which so small a cell confines. At a charge of 0 the defect can capture an electron from the conduction-band bottom, which frees 1.58 eV. The atoms then move, by 1.2 amu^½ Å in mass-weighted distance, and give 0.14 eV to phonons, so the emission peaks at 1.44 eV. Of that relaxation, 0.04 eV is the correction for the cell's size, mostly for the ions' polarisation beyond it. The motion and its forces are only those within the cell. By the forces that set off that motion, the phonons' mean energy is 31 meV, and so the Huang–Rhys factor is 4.5. That makes the band 0.15 eV wide at half its height in the cold, and 0.21 eV at 300 K. The two states' parabolas cross 3.8 eV up, which is the classical barrier to capture without light. Any error in HSE06's gap passes into these energies."], "on DD-RSH-CAM": ["Our DFT code then relaxed the perfect cell and four of the defect's structures in DD-RSH-CAM, on the same lattice. The perfect cell's atoms moved by up to 0.01 Å, which gained 0.01 eV, and the defect's structures were given the same moves beforehand. The valence-band top and the gap of 2.01 eV are DD-RSH-CAM's by our DFT code for the crystal's own cell, whose atoms were relaxed likewise, but on a k-mesh and with its symmetry kept. That narrowed the gap by 0.01 eV. DD-RSH-CAM's share of exact exchange falls from 100% at short range to 10% at long range, which is the inverse of the crystal's electronic permittivity, and is half way between at 0.4 Å.", "A carrier is widely spread in the hybrid. In so small a cell such a hole's exchange with itself and the size correction tend to make its level too deep, and it may really be shallow. The levels beside a charge of +1 aren't settled.", "A charge of +1 isn't counted, since its last carriers are probably the band's own, which only so small a cell holds near the defect.", "At each structure's end our DFT code searched for a lower electronic state, with the net spin free. The atoms were held in that search, so it can miss a state that is lower only once they have moved. For the states that count it found none more than 0.03 eV lower.", "With r²SCAN, VASP also relaxed the states that are stable or nearly so in a larger supercell, of 96 atoms whose images lie 13.9 Å apart, and corrected them likewise. That changed their energies by +0.17 eV at +1, +0.07 eV at 0 and −0.02 eV at −1. In that cell they and the perfect crystal were last relaxed with four k-points in place of one, which by itself changed their energies by up to 0.01 eV, except that a state with a trapped or a widely spread carrier kept one, and takes that change from a state without it. DD-RSH-CAM wasn't run in that cell, and its energies at those charges are given the same changes. Any other charge takes the change of the nearest one that was repeated.", "As the Fermi level rises through the gap, the defect's charge seems to go from +1 to 0, then −1. (+1/0) isn't settled, and came out 0.04 eV above the valence-band top and 1.98 eV below the conduction-band bottom. (0/−1) lies 0.36 eV above the valence-band top and 1.66 eV below the conduction-band bottom.", "Counting from the valence-band top, the study from r²SCAN's energies, in HSE06's gap of 1.8 eV, has (0/−1) at 0.15 eV. That puts (0/−1) 1.69 eV below HSE06's conduction-band bottom.", "At a charge of −1, it has 2 Ga at 2.41 Å and 2 Al at 2.42 Å, where As had 2 Al at 2.45 Å and 2 Ga at 2.46 Å. At a charge of 0, with one unpaired electron and 36% of the atoms' spin on one Ge and two As, it has 2 Al at 2.43 Å and 2 Ga at 2.48 Å, where As had 2 Al at 2.45 Å and 2 Ga at 2.46 Å. At a charge of +1, it has 2 Al at 2.43 Å and 2 Ga at 2.52 Å, where As had 2 Al at 2.45 Å and 2 Ga at 2.46 Å.", "The defect's own relaxation in DD-RSH-CAM gained 0.03 eV at +1, 0.02 eV at 0 and 0.00 eV at −1. At a charge of +1 and 0 a carrier has a wide orbital, which in so small a cell gains up to 0.19 eV too much by exchange with itself, so it may be bound that much less.", "The following capture's numbers are only for information, and aren't settled, since a carrier has a wide orbital, which so small a cell confines. At a charge of 0 the defect can capture an electron from the conduction-band bottom, which frees 1.66 eV. The atoms then move, by 1.3 amu^½ Å in mass-weighted distance, and give 0.14 eV to phonons, so the emission peaks at 1.52 eV. Of that relaxation, 0.04 eV is the correction for the cell's size, mostly for the ions' polarisation beyond it. The motion and its forces are only those within the cell. By the forces that set off that motion, the phonons' mean energy is 31 meV, and so the Huang–Rhys factor is 4.5. That makes the band 0.15 eV wide at half its height in the cold, and 0.21 eV at 300 K. The two states' parabolas cross 4.1 eV up, which is the classical barrier to capture without light. Any error in DD-RSH-CAM's gap passes into these energies."]}, "run_times": ["HSE06 single point, with a search for lower states, in our DFT code, 2 runs (48 atoms): 51 to 100 s each on 8 vCPUs (AMD EPYC).", "HSE06 relaxation, with a search for lower states, in our DFT code, 5 runs (48 atoms): 65 to 611 s each on 8 vCPUs (AMD EPYC).", "HSE06 band edges of the host in our DFT code (4 atoms): 5 s on 16 vCPUs (AMD EPYC).", "HSE06 relaxation of the host's own cell in our DFT code (4 atoms): 9 s on 8 vCPUs (AMD EPYC).", "HSE06 band edges of the host in our DFT code (4 atoms): 15 s on 8 vCPUs (Intel Xeon).", "DD-RSH-CAM single point, with a search for lower states, in our DFT code, 2 runs (48 atoms): 77 to 183 s each on 8 vCPUs (AMD EPYC).", "DD-RSH-CAM relaxation, with a search for lower states, in our DFT code, 5 runs (48 atoms): 120 to 835 s each on 8 vCPUs (AMD EPYC, Intel Xeon).", "DD-RSH-CAM band edges of the host in our DFT code (4 atoms): 6 s on 16 vCPUs (AMD EPYC).", "DD-RSH-CAM relaxation of the host's own cell in our DFT code (4 atoms): 11 s on 8 vCPUs (AMD EPYC).", "DD-RSH-CAM band edges of the host in our DFT code (4 atoms): 22 s on 8 vCPUs (Intel Xeon).", "HSE06 single point of a reference in our DFT code, 2 runs (2 atoms): 16 to 28 s each on 8 vCPUs (AMD EPYC).", "r²SCAN single point, with a search for lower states, in our DFT code, 3 runs (48 atoms): 27 to 64 s each on 8 vCPUs (AMD EPYC, Intel Xeon).", "r²SCAN single point of a reference in our DFT code, 2 runs (2 atoms): 4 to 5 s each on 8 vCPUs (AMD EPYC)."]}